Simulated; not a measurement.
{"step": "Hf(cyclo[CCHCHCHCH])(NH)* → Hf(NH)* + cyclo[CCHCHCHCH]*", "face": "HfN(100)", "about": "Part of a network of reactions for the thermal atomic layer deposition of HfN on itself. The slab was cut from the crystal at rev-vdW-DF2's lattice (a = 4.529 Å), and is 6.9 Å thick, with its lowest 50% of atoms held and Hf and N outermost. In rev-vdW-DF2 it had the lowest surface energy of 6 endings with the film's own formula, of 6 low-index faces that aren't polar, each in its smallest cell. In rev-vdW-DF2's tests of this slab with Cl, CO and an adatom, a finer k-mesh than the energies' moved an energy of adsorption by up to 0.02 eV (1.1%), a wider cell (where the site was the same) by 0.01 eV (0.6%), and more held layers by 0.07 eV (3.0%), where the percentages are of those energies' mean size. Its low work function can bring the program's warning of density in the vacuum, but 7.5 Å more vacuum moved the energies of NH₃, NH₂ and Br by at most 0.001 eV (0.1% of their binding). Vibrations are taken on a rigid slab, so by the reduced mass the stretch of a bond to one of its N, other than H's, can be a quarter or more too low.", "method": "Plane-wave PAW DFT in our DFT code. rev-vdW-DF2 made the structures and vibrations, from starts that learned potentials proposed, and r²SCAN+rVV10, optB88-vdW and RPBE are single points on those structures. optB88-vdW is close kin to rev-vdW-DF2, so their agreement shows little, and RPBE has no dispersion, so it binds large fragments too weakly. A star marks what is adsorbed. Each fragment is alone in its cell on a clean face, where a film that grows is crowded and rough. Energies are electronic, with no zero-point energy unless they say so. The slab is Hf40N40, with its lowest 40 atoms held, in a cell of 1.03 nm² by 25 Å, with a dipole correction. Its k-mesh is 2×2 shifted for structures and 3×3 for energies, which are extrapolated from a Gaussian smearing of 0.2 eV. Each energy had a search for lower electronic states. rev-vdW-DF2's also tested for a magnet, and the other methods have spin only where it found one. Wavenumbers are with the slab held still, so by the reduced mass the stretch of a bond to one of its atoms is too low, by up to about half where that atom is much the lighter. Reactants and products are each at their lowest found, and apart, from runs that aren't among those timed here. Atoms count as bonded within 1.22 times the sum of their covalent radii plus 0.1 Å, and hollows of different stacking aren't told apart.", "search": "The learned potential PET-MAD began 64 scans, and refined the lowest, which it also tried at 24 other places. Another learned potential climbed from 32 copies of the lowest tops. DFT tried 3 of the lowest paths, and a lower one may exist. Moves between sites and conformers are taken to be faster than the step. One calculator jumped between all these structures, which is the likely cause of any warning on its trajectory's energy.", "known_errors": ["Against 15 barriers of small molecules on Ru, Rh, Ir and NiAl, derived from measurements (three are those of functionals that match molecular beams, one of them RPBE), the mean absolute error was 0.41 eV (46% of the mean size) in rev-vdW-DF2, 0.50 (55%) in r²SCAN+rVV10, 0.35 (39%) in optB88-vdW and 0.16 (18%) in RPBE. On average rev-vdW-DF2 put the 7 from the gas 0.56 eV (77%) too low, the 5 splittings on the surface 0.29 eV (31%) too low and the 3 recombinations 0.28 eV (22%) too high. In rev-vdW-DF2, 29 differences between them of over 0.2 eV (0.87 on average) were 58% off, and 86% had the right sign. So rev-vdW-DF2 missed our pass mark (0.2 eV and 25%, with differences under 50% off and 85% right in sign). RPBE met it. Trends between faces are barely tested. No measured case had a halogen, a precursor or a large ligand, or was on Mo or a silicide.", "In all 26 whole reactions that were checked against tabulated enthalpies (of metal halides, carbonyls and RuO₄), all four methods put the way from the gaseous precursor to the film too far uphill, by a mean 1.6 to 1.9 eV a molecule (47% to 57% of the mean size). Their spread doesn't show this error, and how it's shared among the steps is unknown.", "A random 162 steps were searched again on PET-MAD alone, about three times as hard and from another seed. In rev-vdW-DF2 its top was over 0.1 eV lower (about 14% of a typical barrier) in 24, and that much higher in 11. Only 10 of the lower ones were converged saddles that lead to the products, and those were at most 0.5 eV lower.", "As a test of the program alone, VASP made r²SCAN+rVV10 single points on the same structures for 1099 steps of smaller fragments without spin. Its barriers differed from our DFT code's by a mean 0.004 eV (0.6% of their mean size), and by at most 0.03."], "outcome": "The top is a saddle that was converged on DFT's forces, with a negative curvature along its mode. DFT relaxations from its two sides gave the structures before and after it. Those could stop at 0.05 eV/Å, so either may be a shelf and no true minimum. It's the highest point of a path of several stages, not all of which DFT followed. The saddle's mode hardly changes the reacting Hf–C distance, so it's mainly another motion, such as a turn, a slide or an approach to the slab.", "top_above_the_reactants_eV": {"rev-vdW-DF2": 2.18, "r²SCAN+rVV10": 2.23, "optB88-vdW": 2.13, "RPBE": 2.66, "range": "0.53 eV, 23% of their mean size (0.10 eV without RPBE)"}, "reaction_energy_eV": {"rev-vdW-DF2": 1.42, "r²SCAN+rVV10": 1.47, "optB88-vdW": 1.34, "RPBE": 1.71, "range": "0.37 eV, 25% of their mean size (0.13 eV without RPBE)", "signs": "agree"}, "rates": {"about": "By transition-state theory, at kT/h over the highest in free energy of the top and the two sides, with no tunnelling, diffusion or count of equivalent paths. Where two fragments meet, a constant is per site, and is to be multiplied by both coverages. The adsorbate's atoms vibrate harmonically on a rigid slab, with imaginary modes and those under 50 cm⁻¹ raised to that, which understates the entropy of what is loosely bound.", "°C": [200, 300, 400], "forward": {"rev-vdW-DF2_zero_point_change_to_the_top_eV": -0.11, "rev-vdW-DF2_prefactor_over_the_top_at_300_°C_per_s": "2.9e+12", "log10_rate_constant_per_s": {"rev-vdW-DF2": [-9.6, -5.7, -3.0], "r²SCAN+rVV10": [-10.2, -6.2, -3.4], "optB88-vdW": [-9.0, -5.3, -2.6], "RPBE": [-14.7, -9.9, -6.6], "range": [5.7, 4.6, 4.0], "range_without_RPBE": [1.2, 0.9, 0.8]}}, "backward": {"rev-vdW-DF2_zero_point_change_to_the_top_eV": -0.04, "rev-vdW-DF2_prefactor_over_the_top_at_300_°C_per_s": "1.0e+12", "log10_rate_constant_per_s": {"rev-vdW-DF2": [4.2, 5.6, 6.5], "r²SCAN+rVV10": [4.3, 5.7, 6.6], "optB88-vdW": [4.0, 5.4, 6.4], "RPBE": [2.3, 4.0, 5.1], "range": [2.0, 1.7, 1.5], "range_without_RPBE": [0.3, 0.3, 0.2]}}}, "in_rev-vdW-DF2": {"apart": {"Hf(cyclo[CCHCHCHCH])(NH)*": "Hf to 4 Hf and 1 N; C to 1 Hf; N to 1 Hf", "Hf(NH)*": "Hf to 4 Hf and 1 N; N to 1 Hf", "cyclo[CCHCHCHCH]*": "C to 1 Hf (×3)"}, "along_the_path": {"before": {"eV_against_the_top_on_the_structures_mesh": -0.21, "parting_Hf1–C9_Å": 2.65, "bonded": "Hf to 4 Hf and 1 N; C to 1 Hf (×3); N to 1 Hf"}, "top": {"eV_against_the_top_on_the_structures_mesh": 0.0, "parting_Hf1–C9_Å": 2.58, "bonded": "Hf to 4 Hf and 1 N; C to 1 Hf (×3); N to 1 Hf"}, "after": {"eV_against_the_top_on_the_structures_mesh": -0.78, "parting_Hf1–C9_Å": 3.54, "bonded": "Hf to 4 Hf and 1 N; C to 1 Hf (×3); N to 1 Hf"}}, "at_the_top": {"bonds_to_the_slab_Å": {"Hf1–N(s)": [2.16], "Hf1–Hf(s)": [2.89, 3.06, 3.17, 3.41], "C2–Hf(s)": [2.33], "C3–Hf(s)": [2.86], "C9–Hf(s)": [2.43], "N11–Hf(s)": [2.23]}, "own_bonds_Å": {"C2–C3": 1.43, "C3–C5": 1.43, "C5–C7": 1.4, "Hf1–C9": 2.58, "C2–C9": 1.51, "C7–C9": 1.48, "Hf1–H10": 2.17, "C9–H10": 1.15, "Hf1–N11": 1.98}, "bader_charge_e": -1.4, "bader_charges_e": {"Hf1": 1.19, "C2": -0.44, "C3": -0.18, "C5": -0.14, "C7": -0.17, "C9": -0.4, "N11": -1.49}, "work_function_eV": {"clean": 2.87, "with_it": 3.36}, "d_band_centre_of_the_bonded_atoms_when_clean_eV": 1.44, "largest_move_of_a_slab_atom_Å": 0.27, "wavenumbers_cm-1": "79i 81 101 105 119 138 152 185 262 338 363 482 572 601 624 659 683 699 774 787 826 853 896 1008 1027 1064 1082 1115 1280 1331 1407 2371 2984 3059 3084 3410", "structure_Å": "Hf1 0.00 0.00 2.06; C2 2.74 2.72 2.09; C3 2.64 4.13 2.34; H4 3.51 4.80 2.43; C5 1.29 4.52 2.59; H6 0.94 5.52 2.87; C7 0.48 3.39 2.54; H8 -0.56 3.35 2.87; C9 1.33 2.20 2.28; H10 1.27 1.41 3.12; N11 0.83 -1.79 1.98; H12 1.08 -2.47 2.70; Hf(s) 1.02 1.66 -0.07; Hf(s) 1.93 -1.51 0.06; Hf(s) -2.18 0.55 -0.01; Hf(s) -1.08 -2.49 0.00; N(s) -0.07 -0.36 -0.07; Hf(s) 3.96 2.57 0.10; Hf(s) 2.94 5.58 -0.11"}}, "run_times": ["a search for a fragment's poses with the learned potential PET-MAD (92 atoms): 739 s on 16 vCPUs (AMD EPYC).", "a search for a step's saddles with the learned potential PET-MAD (92 atoms): 2,088 s on 16 vCPUs (AMD EPYC).", "rev-vdW-DF2 search for a saddle and its ends in our DFT code, with the learned potential PET-MAD choosing the steps, 2 runs (92 atoms): 1,547 to 2,116 s each on 16 vCPUs (AMD EPYC).", "rev-vdW-DF2 relaxation of a slab in our DFT code (80 atoms): 41 s on 16 vCPUs (AMD EPYC).", "rev-vdW-DF2 single point on a slab in our DFT code, with a search for lower electronic states, 3 runs (80 to 92 atoms): 50 to 768 s each on 16 vCPUs (AMD EPYC, Intel Xeon).", "r²SCAN+rVV10 single point on a slab in our DFT code, with a search for lower electronic states, 2 runs (80 to 92 atoms): 185 to 210 s each on 16 vCPUs (AMD EPYC).", "optB88-vdW single point on a slab in our DFT code, with a search for lower electronic states, 2 runs (80 to 92 atoms): 68 to 246 s each on 16 vCPUs (AMD EPYC, Intel Xeon).", "RPBE single point on a slab in our DFT code, with a search for lower electronic states, 2 runs (80 to 92 atoms): 60 to 109 s each on 16 vCPUs (AMD EPYC).", "searches for saddles and their ends with a learned potential, and not DFT (92 atoms): 13 s on one shared H100.", "rev-vdW-DF2 force constants of an adsorbate by finite differences in our DFT code, 2 runs (92 atoms): 720 to 1,366 s each on 16 vCPUs (AMD EPYC, Intel Xeon)."]}